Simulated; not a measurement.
{"formula": "Cr3N", "space_group": "C222_1", "property": "magnetic moments under pressure", "method": {"name": "r²SCAN, from cells of slightly less and more volume with the shape and atoms relaxed, at 0 K", "program": "dft", "known_error": "In our tests of r²SCAN on three strongly magnetic metals, the net moment's fall with pressure was within 12% of the measured one in two of them, but three times too small in YFe₂, and in 29 crystals whose d ln m/d ln V was 1 or more, another meta-GGA found no magnetic order in half, and typically differed by a factor of two in the rest."}, "notes": ["r²SCAN can give V, Cr or Mn moments that are too large, or that the real metal lacks, and may then make it far too soft. In one test, on ten metals in which a third or more of the atoms were of those elements and had at least 1 μB, three bulk moduli were 24 to 43% below the measured ones, and the rest within 18%.", "The remaining notes are on the crystal's structure and ground state.", "r²SCAN can give a metal moments that are too large, or that the real one lacks, and can choose the wrong order.", "r²SCAN puts the magnetic metals Cr, Fe and Co too low in energy beside many of their compounds, so this crystal's energy above the hull may be too high."], "structure": {"cell": {"a": 4.778, "b": 8.434, "c": 4.562}, "sites": [["Cr", "4a", 0.1896, 0, 0], ["Cr", "8c", 0.1814, 0.3314, 0.0192], ["N", "4b", 0, 0.1612, 0.25]], "relaxed_in": "r²SCAN", "starting_structure": "a calculated one, made by putting other elements into a structure from the Materials Project or the Crystallography Open Database and relaxing it with the learned potential PET-OMat"}, "values": {"log_moment_slope_with_log_volume": 1.39, "hydrostatic_bulk_modulus_GPa": 125}, "ground_state": {"method": "r²SCAN", "program": "dft", "energy_above_hull_meV_per_atom": 162, "magnetic_order": "antiferromagnetic"}, "notes_on_the_results": {"notes": ["With 2% less and more volume (steps of 0.02 in ln V), and the shape and atoms relaxed, in the same magnetic order, the pressure changes by +2.61 and −2.39 GPa, which is a bulk modulus of 125 GPa. Each 1% of volume changes a by 0.33%, b by 0.32% and c by 0.35%.", "The integral of the spin density's size, which is 2.16 μB per atom, changes by −2.87% when squeezed and by +2.70% when stretched, so d ln m/d ln V is 1.39.", "The remaining notes are on the crystal's structure and ground state.", "The crystal's relaxation began in space group P6_322 with 8 atoms in the primitive cell, and didn't keep that symmetry."]}, "run_times": {"this_property": ["r²SCAN relaxation in a fixed cell, 6 runs (16 atoms, 486 k-points, spin-polarised): from 34 s (1 step) to 92 s (5 steps) on 16 vCPUs (AMD EPYC), summing to 5.7 min."]}}